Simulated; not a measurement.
{"material": "amorphous In₆₅Mg₁₄Ge₁₃Zn₈ oxide", "family": "amorphous oxide semiconductors", "design": {"base": "In", "second": "Ge", "second_percent": 13, "third": "Mg", "third_percent": 14, "fourth": "Zn", "fourth_percent": 8}, "nominal_atomic_percent": {"Ge": 5.3, "In": 26.48, "Mg": 5.7, "O": 59.27, "Zn": 3.26}, "method": "One cell of this glass, which learned potentials quenched from the melt and DFT then relaxed. One cell's values scatter about the glass's. Springs kept the hot anions from pairing. So fast a quench leaves more disorder than a real glass has, and the composition may really crystallise or unmix. VASP then calculated the cells in r²SCAN+rVV10 at one k-point, without spin. A cell counts as relaxed if no force is over 0.15 eV/Å. A learned potential proposes how the ions follow a strain or a field, and directions in which it slides are pinned. That can leave one cell's modulus a fifth too high. The moduli are Voigt's averages, an upper bound. Neighbours are counted within 1.32 times the cation's usual distance to its three nearest anions, and their means are over the cations. The mean bond length averages each kind of bond's median. The formation energy is from the elements' crystals and molecules, whose runs had their own cutoff and k-meshes, with no correction. The electrons' responses are plain r²SCAN's. The spectrum is of independent electrons on a finer mesh, with the empty bands raised by HSE06's shift. Tauc's line is fitted where α is 30,000 to 200,000 per cm, and no gap is given where it ends well below the cells' lowest transitions. The index is at 633 nm, from ε∞ in a finite field, with that spectrum's dispersion.", "check_against_measurements": {"summary": "Against measurements on dense films and bulk glasses of oxides and oxynitrides, this method's mean error, and its root-mean-square error in a change, were: density 1% low and 5% (45 cases); Young's modulus 18% low and 21% (29 cases); index 1% high and 3% (34 cases); dielectric constant κ 3% low and 37% (76 cases); Tauc gap 13% low and 23% (31 cases, and 1 with no value). Over amorphous materials of all sorts, they were 1% high and 2% for 50 bond lengths, and 1% high and 13% for 53 coordination numbers. No formation energy or thermal conductivity was compared.", "properties": {"density": {"bar": "met", "least_change_taken_as_resolved": "12%"}, "Young's modulus": {"bar": "missed, with an error in a change of 21% (23% among films), against a bar of 11% and 64% for predicting no change", "least_change_taken_as_resolved": "26%"}, "refractive index": {"bar": "missed, with an error in a change of 4.1% among films, against a bar of 3.5% and 19% for predicting no change", "least_change_taken_as_resolved": "7%"}, "dielectric constant κ": {"bar": "missed, with an error in a change of 37% (45% among films), against a bar of 15% and 90% for predicting no change", "least_change_taken_as_resolved": "57%"}, "mean bond length": {"bar": "missed, with an error in a change of 2.7% among films, against a bar of 2% and 22% for predicting no change", "least_change_taken_as_resolved": "4%"}, "mean coordination number": {"bar": "missed, with an error in a change of 13% (15% among films), against a bar of 10% and 69% for predicting no change", "least_change_taken_as_resolved": "17%"}}}, "atoms_in_the_cell": {"Ge": 5, "In": 26, "Mg": 6, "O": 58, "Zn": 3}, "density_g_per_cm3": 5.988, "youngs_modulus_gpa": 96.802, "mean_coordination": 5.275, "mean_bond_length_angstrom": 2.097, "formation_energy_ev_per_atom": -1.895, "bulk_modulus_gpa": 96.552, "shear_modulus_gpa": 36.313, "failures": [], "structure_from_the_learned_potential": {"cubic_cell_side_angstrom": 10.893, "positions_angstrom": {"Ge": [[0.951, 1.182, 7.109], [4.063, 0.644, 4.358], [9.873, 7.447, 3.271], [2.931, 10.838, 0.206], [3.713, 7.437, 7.927]], "In": [[9.848, 2.016, 9.947], [7.246, 6.261, 5.395], [2.157, 7.57, 0.0], [7.318, 9.373, 2.858], [6.044, 1.574, 9.838], [4.313, 8.412, 4.842], [0.214, 4.278, 8.04], [8.238, 1.569, 1.869], [5.565, 9.406, 0.218], [4.786, 2.454, 1.901], [1.998, 3.222, 5.245], [2.638, 4.859, 1.856], [10.18, 4.351, 4.102], [1.081, 1.888, 2.551], [1.219, 6.603, 6.309], [8.893, 0.134, 7.501], [10.341, 4.968, 0.571], [6.547, 8.628, 8.103], [9.186, 8.491, 6.14], [4.615, 3.944, 7.67], [7.831, 3.457, 6.874], [3.929, 0.002, 7.781], [2.582, 2.676, 9.779], [1.161, 9.651, 4.621], [5.027, 5.479, 10.294], [10.839, 9.827, 1.522]], "Mg": [[9.722, 0.944, 4.546], [9.343, 7.189, 8.84], [7.602, 4.233, 10.639], [0.81, 9.597, 8.823], [7.815, 7.186, 0.602], [6.731, 0.307, 5.182]], "O": [[0.342, 1.865, 5.623], [7.876, 7.12, 7.229], [2.3, 8.062, 5.384], [1.971, 10.675, 6.858], [10.234, 10.246, 5.715], [3.878, 3.515, 5.801], [9.879, 2.488, 3.157], [0.581, 3.449, 10.046], [4.467, 0.778, 0.484], [10.453, 7.146, 5.065], [0.607, 8.924, 10.68], [1.559, 0.463, 1.107], [9.76, 5.782, 2.611], [4.357, 1.975, 8.608], [6.157, 4.631, 6.357], [10.747, 0.709, 8.418], [0.226, 0.117, 3.298], [4.561, 8.726, 7.001], [5.495, 10.292, 9.145], [1.202, 5.911, 0.807], [0.513, 8.334, 2.961], [8.546, 4.648, 5.276], [8.244, 7.806, 4.192], [4.778, 0.639, 5.971], [9.103, 3.273, 0.584], [2.865, 2.937, 1.007], [5.094, 7.162, 9.026], [8.114, 0.308, 3.576], [1.743, 2.676, 7.695], [6.211, 8.02, 1.635], [3.289, 6.051, 6.976], [3.474, 9.196, 0.503], [8.121, 1.557, 6.103], [3.784, 6.401, 0.903], [9.659, 0.464, 0.565], [4.535, 4.434, 2.789], [7.451, 9.819, 6.627], [0.613, 4.626, 5.878], [3.472, 4.551, 9.338], [9.064, 8.382, 1.829], [9.865, 9.009, 8.153], [3.196, 10.06, 3.954], [2.382, 8.147, 8.8], [0.118, 6.315, 8.081], [5.426, 1.342, 3.501], [6.583, 2.558, 0.797], [7.582, 8.51, 9.969], [6.559, 5.553, 0.742], [9.281, 3.377, 8.328], [6.348, 3.794, 9.121], [8.932, 5.953, 10.346], [2.772, 1.788, 3.887], [8.021, 0.92, 9.296], [2.414, 0.285, 9.448], [1.3, 3.959, 3.264], [5.862, 9.608, 4.301], [5.389, 6.572, 4.324], [7.052, 10.632, 1.052]], "Zn": [[5.412, 6.32, 2.237], [8.358, 10.195, 10.521], [4.836, 4.684, 4.706]]}}, "structure_relaxed_by_dft": {"cubic_cell_side_angstrom": 10.86, "positions_angstrom": {"Ge": [[0.964, 1.188, 7.085], [4.105, 0.623, 4.301], [9.834, 7.424, 3.268], [2.892, 10.787, 0.183], [3.688, 7.435, 7.902]], "In": [[9.841, 1.979, 9.923], [7.228, 6.229, 5.391], [2.096, 7.555, 0.02], [7.291, 9.359, 2.84], [6.052, 1.519, 9.789], [4.308, 8.397, 4.806], [0.249, 4.263, 8.043], [8.188, 1.595, 1.858], [5.527, 9.351, 0.214], [4.749, 2.465, 1.881], [2.008, 3.202, 5.214], [2.607, 4.877, 1.889], [10.141, 4.347, 4.142], [1.092, 1.911, 2.521], [1.215, 6.588, 6.306], [8.882, 0.148, 7.453], [10.287, 4.912, 0.605], [6.539, 8.613, 8.074], [9.165, 8.457, 6.125], [4.617, 3.908, 7.651], [7.768, 3.435, 6.946], [3.925, 0.003, 7.734], [2.584, 2.64, 9.779], [1.189, 9.662, 4.63], [4.934, 5.565, 10.336], [10.791, 9.82, 1.548]], "Mg": [[9.697, 0.971, 4.526], [9.306, 7.163, 8.828], [7.559, 4.198, 10.53], [0.786, 9.575, 8.816], [7.799, 7.14, 0.599], [6.735, 0.337, 5.161]], "O": [[0.334, 1.884, 5.608], [7.844, 7.095, 7.224], [2.302, 8.033, 5.372], [1.999, 10.672, 6.738], [10.202, 10.22, 5.687], [3.871, 3.481, 5.794], [9.845, 2.511, 3.132], [0.599, 3.419, 10.064], [4.403, 0.801, 0.463], [10.406, 7.077, 5.054], [0.569, 8.915, 10.665], [1.503, 0.512, 1.025], [9.683, 5.754, 2.619], [4.332, 1.954, 8.606], [6.11, 4.654, 6.324], [10.746, 0.674, 8.395], [0.258, 0.149, 3.297], [4.559, 8.701, 6.965], [5.478, 10.252, 9.115], [1.159, 5.898, 0.82], [0.512, 8.32, 2.974], [8.522, 4.614, 5.334], [8.199, 7.793, 4.189], [4.783, 0.654, 5.942], [9.034, 3.24, 0.563], [2.828, 2.966, 1.03], [5.056, 7.198, 9.041], [8.107, 0.317, 3.55], [1.772, 2.664, 7.699], [6.203, 7.975, 1.626], [3.273, 6.01, 7.0], [3.441, 9.156, 0.529], [8.109, 1.569, 6.072], [3.731, 6.443, 0.971], [9.607, 0.462, 0.588], [4.528, 4.445, 2.782], [7.428, 9.791, 6.587], [0.64, 4.611, 5.89], [3.53, 4.501, 9.353], [9.033, 8.361, 1.818], [9.834, 8.976, 8.127], [3.192, 10.023, 3.888], [2.346, 8.127, 8.781], [0.122, 6.302, 8.082], [5.46, 1.394, 3.473], [6.521, 2.578, 0.743], [7.574, 8.448, 9.938], [6.528, 5.517, 0.701], [9.336, 3.291, 8.282], [6.503, 3.605, 8.889], [8.901, 5.904, 10.31], [2.805, 1.783, 3.83], [8.023, 0.861, 9.263], [2.404, 0.199, 9.365], [1.29, 3.98, 3.276], [5.804, 9.656, 4.242], [5.368, 6.579, 4.319], [6.99, 10.61, 1.026]], "Zn": [[5.406, 6.302, 2.276], [8.347, 10.127, 10.497], [4.838, 4.655, 4.699]]}}, "run_times": ["melt and quench on the learned potential PET-MAD-S 1.6 (with VASP's single points, to correct its pressure), 6 runs (98 to 99 atoms): 1,819 to 4,204 s each on 16 vCPUs (AMD EPYC, Intel Xeon).", "r²SCAN+rVV10 relaxation in VASP, 6 runs (98 to 99 atoms): 687 to 2,660 s each on 16 vCPUs (AMD EPYC, Intel Xeon).", "r²SCAN response to a field in VASP, 4 runs (98 to 99 atoms): 1,221 to 1,729 s each on 16 vCPUs (Intel Xeon).", "r²SCAN+rVV10 force constants in VASP, 4 runs (98 to 99 atoms): 1,056 to 2,374 s each on 16 vCPUs (AMD EPYC, Intel Xeon).", "r²SCAN+rVV10 elastic constants in VASP, 6 runs (98 to 99 atoms): 1,720 to 3,503 s each on 16 vCPUs (AMD EPYC, Intel Xeon).", "HSE06 levels in VASP, 4 runs (98 to 99 atoms): 175 to 390 s each on 16 vCPUs (AMD EPYC, Intel Xeon).", "r²SCAN optical spectrum in VASP, 4 runs (98 to 99 atoms): 1,021 to 2,128 s each on 16 vCPUs (AMD EPYC, Intel Xeon)."]}